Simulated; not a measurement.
{"formula": "InSe", "space_group": "I4/mmm", "property": "electron–phonon coupling and superconductivity", "method": {"name": "An attempt at harmonic phonons and their coupling to the electrons by linear response in r²SCAN, without spin–orbit coupling", "program": "dft", "known_error": "In our tests, several metals that have been made had an imaginary phonon in PBEsol, and of the 48 that didn't, three had one in r²SCAN."}, "caution": "The crystal's structure or ground state is in some doubt; see the notes after the results.", "values": {"electron_phonon_coupling_lambda": null, "superconducting_temperature_K": null}, "structure": {"cell": {"a": 4.173, "c": 11.504}, "sites": [["In", "4e", 0, 0, 0.1228], ["Se", "4e", 0, 0, 0.3528]], "relaxed_in": "r²SCAN", "starting_structure": "a calculated one from the Materials Cloud three-dimensional crystals database, as copied in the data set Massive Atomic Diversity"}, "ground_state": {"method": "r²SCAN", "program": "dft", "energy_above_hull_meV_per_atom": 76, "magnetic_order": "none"}, "notes_on_the_results": {"notes": ["No value is given. In r²SCAN it has an imaginary harmonic phonon, of 4.4i meV at Γ. The crystal may distort, or be held by its atoms' own motion, or the functional may be wrong. A mode this small can also come from too few k-points. Over the two modes of that frequency, In has 100% of the atoms' mean square displacement. That displacement is 100% in the plane of a and b. Of the mean square motion between In and its nearest neighbours (In and Se), nearly all is across the bonds. The run stops at the first plainly imaginary phonon, so any that it hadn't reached may be more so.", "The remaining notes are on the crystal's structure and ground state.", "The crystal lies 76 meV per atom above another structure of this formula, one from the Materials Project in space group P6_3/mmc.", "The ground state's bands, in r²SCAN, touch or overlap only slightly, and that functional can close a real gap."]}, "run_times": {"this_property": ["r²SCAN single point (4 atoms, 100 k-points): 4 s on 4 vCPUs (Intel Xeon).", "r²SCAN relaxation (4 atoms, 400 k-points, 4 steps): 27 s on 4 vCPUs (Intel Xeon).", "r²SCAN relaxation (4 atoms, 2,048 k-points, 4 steps): 22 s on 16 vCPUs (Intel Xeon).", "r²SCAN DFPT electron–phonon coupling with its ground state, Boltzmann resistivity and Eliashberg equations, stopped early after an imaginary phonon (4 atoms, 432 k-points, 16-point q-mesh): 88 s on 16 vCPUs (AMD EPYC).", "Together these used 31 vCPU-minutes."]}}